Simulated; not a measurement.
{"film": "Rh", "face": "Rh(211)", "precursor": "Rh(cod)Cp", "co_reactants": ["O2", "H2"], "abbreviations": {"cod": "1,5-cyclooctadiene, C8H12", "CpH": "cyclopentadiene, C5H6", "Cp": "cyclopentadienyl, C5H5"}, "about": "A calculated cycle of thermal atomic layer deposition (ALD), in growth on one face of the film itself, so it says nothing of nucleation on another material. Its values are calculated, and use a measurement only where they say so. The precursor and the process may never have been tried, and volatility wasn't calculated. * marks an adsorbed species, (g) a gas and (s) a solid. Formulas show which atoms are joined, and no multiple bonds.", "caveat": "In rev-vdW-DF2's tests of this slab with Cl, CO and an adatom, a finer k-mesh than the energies' moved an energy of adsorption by up to 0.02 eV (1.3%), a wider cell (where the site was the same) by 0.006 eV (0.4%), and more held layers by 0.03 eV (1.7%), where the percentages are of those energies' mean size. The clean slab has no moment in rev-vdW-DF2, but r²SCAN+rVV10 has a magnetic state that is 2 meV an atom lower, which isn't used.", "series": ["Thermal ALD on Rh(211) with O2 and then H2, in which the metal's precursor changes", "Thermal ALD on Rh(211) from Rh(cod)Cp, in which the co-reactant changes", "Thermal ALD from Rh(cod)Cp and O2 and then H2, in which the film or its face changes"], "conditions": "Rh(cod)Cp at 10 Pa for 2 s, then O2 at 100 Pa for 10 s, then H2 at 100 Pa for 10 s, each followed by 5 s in vacuum.", "method": {"slab": "The slab was cut from the crystal at rev-vdW-DF2's lattice (a = 3.811 Å), and is 8.4 Å thick, with its lowest 50% of atoms held. It has (111) terraces three atoms wide, between (100) steps.", "dft": "Plane-wave PAW DFT in our DFT code. Each adsorbed fragment and each step was calculated alone on a slab about 11 to 14 Å wide. Learned potentials proposed poses and paths, and rev-vdW-DF2 gave the structures and the adsorbates' harmonic vibrations. r²SCAN+rVV10, optB88-vdW and RPBE are single points on those. optB88-vdW is close kin to rev-vdW-DF2, so their agreement shows little. RPBE has no dispersion, and can leave a molecule unbound on those structures, which acts as a false barrier to its landing, so its kinetics means little for bulky precursors.", "network": "The steps were listed by rule: the loss of each ligand, the scissions of small fragments, chosen transfers of H and of ligands, and the ways to volatile products. A step outside that list may be faster. A metal complex or silane that any of our cycles doses is taken only in the pose in which it lands, even where a step makes it on the face. Some have a form that is lower by 0.2 to about 2 eV, so such a step can be far too slow. A larger ligand breaks down only by the one or two routes that a rough search with the learned potential PET-MAD found easiest, and takes H in one order. That choice matters: for one Ru precursor, adding other cycles' carbon fragments cut the growth 7 to 600 times, and the precursor's own deposition thousands of times.", "rates": "Harmonic transition-state theory, on the adsorbates' own modes less a saddle's lowest, with those under 50 cm⁻¹ raised to that, and ideal gases with their full entropy. There's no tunnelling, and equivalent paths count once. Diffusion and a molecule's landing in its adsorbed state are assumed to have no barrier. An atom joins or leaves a solid, with no barrier, as a bare adatom. On a flat face a lone one usually lies well above the solid, so the last ligand may leave more easily at a real step or island. A metal atom can also do so with one of the face's O, as at a kink, and in a further run with one halogen. Either can give etching, which may or may not be real. Where DFT's layers of a compound film's own elements, or of Al or Zn, gather into islands, atoms also pass straight between those and the solids, which can speed etching as well as growth, though a step's values are a lone adatom's. Other atoms first have to leave theirs.", "simulation": "Our own mean-field rate equations, with 15 sites a nm² and nothing fitted to measurements, ran from the clean face for up to 100 cycles. Residues can go on building up for thousands, so even a growth that isn't marked as still changing may later fall, or stop. By-products never return, one with a metal, Si or B but no C or H leaves no faster than its vapour pressure in that functional allows (where it isn't also a reactant, and the calculated solids and 100 Pa of O2 can make it up; RPBE's is often many powers of ten above the others', and can give false etching), and the face keeps its structure. In a cycle, residues stay on top and block the face, and a solid that their chemical potentials favour is only noted. The precursor was also run by itself, on the steps that all its cycles on this face share, and once more with its metal's carbides, nitrides, oxides and phosphides free to grow and one atomic layer of the film within reach. Any carbon of its own can also become graphite, with no barrier, in a third such run, and in no other. In those three its own O, and its N except on a nitride, are crowded as its other fragments are. No other solid has a surface of its own, so the model can miss the growth of an oxide that ends a real window. The cycles ended sooner only where they repeated exactly, or were very slow to integrate. Any others are marked as still changing if their deposit varied by over 5% plus 0.005 atoms a nm² in the last 30, unless they swing. A swing's mean can depend on the time steps. Bare foreign adatoms that are under 1e-20 a site name no solid, unless the face also holds islands of them, or bare carbon chains.", "crowding": "A fragment's binding weakens as in DFT's layers of it, or of one with the same two or more atoms other than H, and steeply beyond the densest, which a small cell can make too sharp for a large ligand. Any other, and NH3, is raised by the layer's spreading pressure times its van der Waals footprint, and if it's volatile by at most its binding. Any attraction in DFT's layers is left out, unless single atoms gather into islands. A gas with a calculated vapour pressure counts as volatile above 1e-4 Pa, a sharp switch that can itself start or stop the growth. Only this cycle's own layers lend their curves, so another cycle on this face may crowd the same fragment differently. A molecule that may lie on top of the layer takes almost no room, so one that evaporates slowly can pile up past a layer. A metal complex's saddle is raised as its reactants are, and any other by the mean of its two sides. There are no hydrogen bonds between unlike species, so NH3 and H2O are hindered too much. In 5678 of our rev-vdW-DF2 calculations of a fragment or a saddle in a layer of another, made after this rule was chosen, the mean rise was 0.52 eV, and 0.80 eV by this rule, whose mean error was 0.50 eV (77% of the rises' mean size). 40% of those layers were of O, CO, Cl or F, and 75% on pure metals. A full layer can jam, since a step's products need their whole size in it, which can give a false lack of growth. Growth can be very sensitive to those sizes: making one residue 7% smaller cut one cycle's a hundredfold, and giving fragments that differ only in H their own sizes, in place of one, moved some onsets by over 200 K, in several functionals alike. The model also assumes that H crowds only H, that bare metal atoms crowd only each other, that a co-reactant's own O, N, halogen, Si, B, Al or Zn species crowd only each other (but for O beside a halide or oxide precursor), and that all the rest crowd each other. In DFT's layers those groups do crowd each other. The assumption stands in for a real layer's defects and for reactions on top of it, so the groups' amounts can add up to more than a real face holds. One further run has a single group. Where a layer was calculated in two cells, and its lone fragment binds more strongly in the wider one than in the narrower, that gain is left out, as is any smaller repulsion."}, "checks_against_measurements": ["This model missed our pass mark against published processes (70% of each outcome right, and temperatures within 50 K, better than guessing their median and 75% in order). So did an earlier version, whose cases guided its changes. It ran at its own doses, on flat faces, and is fitted to no case, but wasn't built blind to any. Growth counted, self-limited or not, at any temperature that the paper tried, unless one foreign solid stayed favoured. The figures are rev-vdW-DF2's. Its new cases are too few for a pass. Of 6 processes that grew the metal, it grew it in 3, but all of those are just old cases with one more dose. In 6 that grew an oxide or a nitride, it grew no metal, but nothing else either. For 7 precursors, its temperatures of decomposition were a mean 219 K from the published ones (42% of the absolute temperature; +162 K with its sign), or 120 K (23%; +40 K) if their carbon can become graphite, against 85 K for guessing their median. Many of the published ones are only upper bounds, and one is disputed. On the old cases, which are no test of the changes, it grew the metal in 19 of the 24 that did (RPBE in 4, and rev-vdW-DF2 in 2 if every adsorbate crowds every other), and wrongly in 3 of the 11 that didn't. It was off by 78 K (16%; +58 K) in 18 lowest reported temperatures of growth, against 47 K for guessing, and by 267 K (50%; +255 K) in 8 of decomposition, or 126 K (24%; +37 K) with graphite, against 86 K. Temperatures outside 50 to 650 °C count as those ends, and without graphite 9 of the 15 precursors didn't decompose below 650 °C. Most of the processes that grew the metal burn the ligands of Ru, Rh or Ir, and none confirms the model's growth from a chloride, or of a silicide or an aluminide.", "Against the tabulated enthalpies of 26 whole reactions of 12 precursors (halides, carbonyls and RuO₄), for each molecule of precursor, the mean absolute error was 1.57 eV (47% of the mean size) in rev-vdW-DF2, 1.59 (47%) in r²SCAN+rVV10, 1.94 (57%) in optB88-vdW and 1.76 (52%) in RPBE. Every one was too far uphill in every method, so the methods' spread doesn't show this error. VASP repeated three of them in all but RPBE, and was a further 0.05 to 0.36 eV uphill (2% to 13% of the error). In rev-vdW-DF2, 93 differences between them of over 0.3 eV (5.1 on average) were 15% off, and 95% had the right sign. So rev-vdW-DF2 missed our pass mark (0.5 eV and 15%). For 3 that burn two precursors' ligands, the mean absolute error was 5.53 eV (8.9% of the mean size) in rev-vdW-DF2, 4.46 (7.1%) in r²SCAN+rVV10, 5.67 (9.1%) in optB88-vdW and 4.88 (7.8%) in RPBE. So rev-vdW-DF2 missed our pass mark (the same).", "Against 15 barriers of small molecules on Ru, Rh, Ir and NiAl, derived from measurements (three are those of functionals that match molecular beams, one of them RPBE), the mean absolute error was 0.41 eV (46% of the mean size) in rev-vdW-DF2, 0.50 (55%) in r²SCAN+rVV10, 0.35 (39%) in optB88-vdW and 0.16 (18%) in RPBE. On average rev-vdW-DF2 put the 7 from the gas 0.56 eV (77%) too low, the 5 splittings on the surface 0.29 eV (31%) too low and the 3 recombinations 0.28 eV (22%) too high. In rev-vdW-DF2, 29 differences between them of over 0.2 eV (0.87 on average) were 58% off, and 86% had the right sign. So rev-vdW-DF2 missed our pass mark (0.2 eV and 25%, with differences under 50% off and 85% right in sign). RPBE met it. Trends between faces are barely tested. No measured case had a halogen, a precursor or a large ligand, or was on Mo or a silicide.", "Against 9 binding energies of H, O and small molecules on Ru, Rh and Ir, derived from measurements, the mean absolute error was 0.33 eV (29% of the mean size) in rev-vdW-DF2, 0.49 (43%) in r²SCAN+rVV10, 0.33 (29%) in optB88-vdW and 0.29 (25%) in RPBE. In rev-vdW-DF2, all of them were too strong. RPBE's error is mostly that of NH₃ and two alkanes, which it binds too weakly or not at all. In rev-vdW-DF2, 7 differences between them of over 0.2 eV (0.61 on average) were 25% off, and 100% had the right sign. So rev-vdW-DF2 missed our pass mark (0.2 eV and 25%, with differences under 50% off and 85% right in sign). Trends between faces are barely tested. No measured case had a halogen, a precursor or a large ligand, or was on Mo or a compound."], "this_network": {"fragments": 141, "steps": {"with a saddle": 247, "with no saddle on their lowest proposed path": 2, "with an estimated top": 2, "left out for want of a value": 1}, "layers": 13, "left_out": ["Rh(cod)(Cp)* + O* → Rh(Cp)* + cyclo[CH(O)CH2CH2CHCHCH2CH2CH]*"]}, "how_steps_are_given": "Each functional's list is the reaction energy and the barrier (electronic, in eV), and log10 of the rate constant per second at 200, 300 and 400 °C. All are for the bare face, and count from reactants that lie apart, so crowding changes them. A rate is the constant times each reactant's coverage, and a landing's is for one site at its dose's pressure. The bonds and the prefactor are rev-vdW-DF2's, and the prefactor goes with the electronic barrier at 300 °C. The lists of fastest steps rank only scissions, chosen transfers and desorption, and not additions or most other reverse steps, which may be faster.", "cycle": {"simulation": "rev-vdW-DF2's at 300 °C", "outcome": "self-limited growth", "its last cycle's balance for each Rh atom, to two figures, without traces but with side reactions, which an endless supply of gas can make huge": "Rh(cod)Cp(g) + 7.4 H2(g) + 21 O2(g) → Rh(s) + 13 CO2(g) + 16 H2O(g)", "route": "One closed route along that cycle's net flows, for one unit of Rh. Others run beside it, so its net reaction needn't be the balance. On balance this route takes up no H2.", "net": {"reaction": "Rh(cod)Cp(g) + 69/4 O2(g) → Rh(s) + 13 CO2(g) + 17/2 H2O(g)", "electronic energy, and free energy at 200, 300 and 400 °C with each gas at 1 bar, in eV": {"rev-vdW-DF2": [-71.82, -73.5, -73.93, -74.38], "r²SCAN+rVV10": [-71.09, -72.77, -73.21, -73.66], "optB88-vdW": [-71.87, -73.55, -73.99, -74.43], "RPBE": [-71.04, -72.72, -73.15, -73.6]}, "agreement": "The functionals agree on the sign at 300 °C, where they differ by up to 0.84 eV, or 1% of its mean size.", "by_other_methods": {"about": "Enthalpy at 298 K, partly from measurement. The gases and the solid's free atoms are in each method, in Gaussians, with rev-vdW-DF2's vibrations. The atoms condense by their elements' measured enthalpies of sublimation (CRC Handbook, 2000), and a compound forms from its elements in rev-vdW-DF2. It has no spin–orbit coupling, whose lowering of a heavy atom would put deposition further downhill. No rate or simulation uses it. Against the tabulated enthalpies of 12 reductions of gaseous halides and oxides by H₂, the mean absolute error was 0.46 eV (20% of the mean size) in ωB97M-V, 0.55 (23%) in ωB97M(2) and 0.35 (15%) in CCSD(T). So ωB97M-V missed our pass mark (0.5 eV and 15%). On the 26 reactions by which the slabs' methods were checked, the mean absolute error was 0.72 eV (21% of the mean size) in ωB97M-V, 0.85 (25%) in ωB97M(2) and 0.32 (9.4%) in CCSD(T). On the 3 that burn ligands, the mean absolute error was 1.68 eV (2.7% of the mean size) in ωB97M-V, 1.68 (2.7%) in ωB97M(2) and 0.32 (2.1%) in CCSD(T) (on the 1 that gave a value). No scored case had Rh or Ir.", "enthalpy_at_25_°C_eV": {"CCSD(T)": -76.06, "ωB97M-V": -75.16, "ωB97M(2)": -74.83}}}, "doses": [{"dose": "Rh(cod)Cp", "sum": "Rh(cod)Cp(g) → Rh(s) + 13/4 CCHCHC* + 21/4 H2(g)", "steps": [{"step": "Rh(cod)Cp(g) → Rh(cod)(Cp)*", "rev-vdW-DF2": [-3.16, 0.0, 3.7, 3.6, 3.6], "r²SCAN+rVV10": [-3.76, 0.0, 3.7, 3.6, 3.6], "optB88-vdW": [-3.07, 0.0, 3.7, 3.6, 3.6], "RPBE": [0.18, 0.18, -3.4, -3.2, -3.0]}, {"step": "Rh(cod)(Cp)* → Rh(cod)* + (Cp)*", "rev-vdW-DF2": [-1.62, 0.24, 10.9, 11.3, 11.6], "r²SCAN+rVV10": [-1.64, 0.31, 10.1, 10.7, 11.1], "optB88-vdW": [-1.68, 0.18, 11.5, 11.8, 12.0], "RPBE": [-2.35, 0.09, 12.4, 12.6, 12.7], "bonds_at_the_saddle": "Rh–C 2.46 Å", "log10_prefactor": 13.4}, {"step": "Rh(cod)* → Rh(cyclo[CH2CH2CHCHCH2CHCHCH])* + H*", "rev-vdW-DF2": [-0.23, 0.53, 8.2, 8.9, 9.4], "r²SCAN+rVV10": [-0.33, 0.5, 8.4, 9.1, 9.6], "optB88-vdW": [-0.11, 0.66, 6.8, 7.8, 8.4], "RPBE": [-0.01, 0.69, 6.5, 7.5, 8.2], "bonds_at_the_saddle": "C–H 1.41 Å", "log10_prefactor": 13.6}, {"step": "Rh(cyclo[CH2CH2CHCHCH2CHCHCH])* → Rh* + cyclo[CH2CH2CHCHCH2CHCHCH]*", "note": "Its top is the highest of several saddles.", "rev-vdW-DF2": [0.02, 3.2, 5.0, 6.2], "r²SCAN+rVV10": [-0.01, 0.94, 2.9, 4.7, 6.0], "optB88-vdW": [-0.06, 0.77, 4.8, 6.3, 7.3], "RPBE": [0.14, 0.84, 4.1, 5.7, 6.8], "bonds_at_the_saddle": "Rh–C 2.87 Å", "log10_prefactor": 13.0}, {"step": "cyclo[CH2CH2CHCHCH2CHCHCH]* → cyclo[CCH2CH2CHCHCH2CHCH]* + H*", "rev-vdW-DF2": [-0.28, 0.34, 10.6, 11.0, 11.3], "r²SCAN+rVV10": [-0.32, 0.34, 10.6, 11.0, 11.3], "optB88-vdW": [-0.14, 0.5, 8.9, 9.6, 10.1], "RPBE": [-0.19, 0.47, 9.3, 9.9, 10.3], "bonds_at_the_saddle": "C–H 1.56 Å", "log10_prefactor": 14.0}, {"step": "cyclo[CCH2CH2CHCHCH2CHCH]* → cyclo[CCCH2CH2CHCHCH2CH]* + H*", "rev-vdW-DF2": [-0.18, 0.6, 8.4, 9.3, 9.9], "r²SCAN+rVV10": [-0.33, 0.52, 9.2, 10.0, 10.5], "optB88-vdW": [-0.11, 0.72, 7.1, 8.2, 9.0], "RPBE": [0.06, 0.88, 5.5, 6.9, 7.9], "bonds_at_the_saddle": "C–H 1.49 Å", "log10_prefactor": 14.6}, {"step": "cyclo[CCCH2CH2CHCHCH2CH]* → cyclo[CCCH2CH2CCHCH2CH]* + H*", "rev-vdW-DF2": [0.33, 0.77, 6.7, 7.9, 8.7], "r²SCAN+rVV10": [0.29, 0.78, 6.7, 7.8, 8.7], "optB88-vdW": [0.39, 0.84, 6.0, 7.3, 8.2], "RPBE": [0.49, 0.94, 4.9, 6.4, 7.5], "bonds_at_the_saddle": "C–H 1.72 Å", "log10_prefactor": 14.7}, {"step": "cyclo[CCCH2CH2CCHCH2CH]* → cyclo[CCCH2CH2CCCH2CH]* + H*", "rev-vdW-DF2": [-0.66, 0.28, 11.2, 11.5, 11.7], "r²SCAN+rVV10": [-0.75, 0.28, 11.2, 11.5, 11.7], "optB88-vdW": [-0.57, 0.39, 10.0, 10.5, 10.9], "RPBE": [-0.41, 0.56, 8.2, 9.1, 9.6], "bonds_at_the_saddle": "C–H 1.57 Å", "log10_prefactor": 14.0}, {"step": "cyclo[CCCH2CH2CCCH2CH]* → cyclo[CCCH2CHCCCHCH2]* + H*", "rev-vdW-DF2": [-0.08, 0.67, 7.1, 8.2, 8.9], "r²SCAN+rVV10": [-0.11, 0.69, 7.0, 8.0, 8.8], "optB88-vdW": [-0.02, 0.76, 6.1, 7.3, 8.2], "RPBE": [0.06, 0.82, 5.5, 6.8, 7.8], "bonds_at_the_saddle": "C–H 1.58 Å", "log10_prefactor": 14.1}, {"step": "cyclo[CCCH2CHCCCHCH2]* → CCHCH2CCCH2CHC*", "rev-vdW-DF2": [-0.37, 4.0, 5.6, 6.8], "r²SCAN+rVV10": [-0.47, 0.91, 4.1, 5.7, 6.9], "optB88-vdW": [-0.29, 0.95, 3.6, 5.4, 6.6], "RPBE": [-0.28, 3.9, 5.6, 6.8], "bonds_at_the_saddle": "C–C 1.94 Å", "log10_prefactor": 13.7}, {"step": "CCHCH2CCCH2CHC* → CCHCH2CCCHCHC* + H*", "rev-vdW-DF2": [-0.51, 0.56, 8.4, 9.3, 9.9], "r²SCAN+rVV10": [-0.62, 0.53, 8.8, 9.6, 10.1], "optB88-vdW": [-0.47, 0.63, 7.6, 8.6, 9.3], "RPBE": [-0.52, 0.56, 8.4, 9.3, 9.9], "bonds_at_the_saddle": "C–H 1.52 Å", "log10_prefactor": 14.2}, {"step": "CCHCH2CCCHCHC* → CCH2CHC* + CCHCHC*", "rev-vdW-DF2": [-0.07, 1.6, -3.7, -0.7, 1.4], "r²SCAN+rVV10": [-0.24, 1.55, -3.2, -0.3, 1.7], "optB88-vdW": [0.0, 1.69, -4.6, -1.5, 0.7], "RPBE": [-0.09, 1.65, -4.2, -1.1, 1.0], "bonds_at_the_saddle": "C–C 1.97 Å", "log10_prefactor": 13.4}, {"step": "(Cp)* → cyclo[CCHCHCHCH]* + H*", "rev-vdW-DF2": [0.12, 0.76, 6.8, 8.0, 8.8], "r²SCAN+rVV10": [-0.07, 0.64, 8.1, 9.1, 9.7], "optB88-vdW": [0.25, 0.91, 5.2, 6.7, 7.7], "RPBE": [0.53, 1.18, 2.4, 4.4, 5.7], "bonds_at_the_saddle": "C–H 1.58 Å", "log10_prefactor": 14.7}, {"step": "cyclo[CCHCHCHCH]* → cyclo[CCCHCHCH]* + H*", "rev-vdW-DF2": [0.24, 0.83, 5.5, 6.8, 7.7], "r²SCAN+rVV10": [0.27, 0.91, 4.6, 6.1, 7.1], "optB88-vdW": [0.27, 0.9, 4.8, 6.2, 7.3], "RPBE": [0.31, 0.83, 5.5, 6.8, 7.8], "bonds_at_the_saddle": "C–H 1.57 Å", "log10_prefactor": 14.1}, {"step": "cyclo[CCCHCHCH]* → CCHCHCHC*", "rev-vdW-DF2": [-1.0, 0.44, 9.0, 9.8, 10.3], "r²SCAN+rVV10": [-1.07, 0.44, 9.1, 9.8, 10.4], "optB88-vdW": [-1.0, 0.48, 8.6, 9.4, 10.0], "RPBE": [-1.07, 0.36, 9.9, 10.5, 10.9], "bonds_at_the_saddle": "C–C 1.85 Å", "log10_prefactor": 13.7}, {"step": "CCHCHCHC* → CHCHC* + CHC*", "times": "1/4", "rev-vdW-DF2": [-0.08, 1.17, 1.4, 3.5, 5.0], "r²SCAN+rVV10": [-0.24, 1.15, 1.6, 3.7, 5.1], "optB88-vdW": [-0.01, 1.24, 0.7, 2.9, 4.4], "RPBE": [-0.09, 1.22, 0.9, 3.0, 4.6], "bonds_at_the_saddle": "C–C 2.01 Å", "log10_prefactor": 13.8}, {"step": "CCHCHCHC* → CCHCHCC* + H*", "times": "3/4", "rev-vdW-DF2": [0.41, 1.03, 3.8, 5.5, 6.7], "r²SCAN+rVV10": [0.3, 0.99, 4.3, 5.9, 7.0], "optB88-vdW": [0.52, 1.15, 2.6, 4.5, 5.9], "RPBE": [0.51, 1.13, 2.8, 4.7, 6.0], "bonds_at_the_saddle": "C–H 1.72 Å", "log10_prefactor": 14.6}, {"step": "CCHCHCC* → CCHCHC* + C*", "times": "3/4", "rev-vdW-DF2": [-0.3, 1.31, -0.2, 2.2, 3.9], "r²SCAN+rVV10": [-0.46, 1.33, -0.4, 2.0, 3.7], "optB88-vdW": [-0.18, 1.4, -1.1, 1.4, 3.2], "RPBE": [-0.21, 1.4, -1.1, 1.4, 3.2], "bonds_at_the_saddle": "C–C 2.03 Å", "log10_prefactor": 13.7}, {"step": "CCH2CHC* → CCHCHC* + H*", "rev-vdW-DF2": [-0.33, 0.63, 8.0, 8.9, 9.6], "r²SCAN+rVV10": [-0.41, 0.62, 8.1, 9.0, 9.6], "optB88-vdW": [-0.25, 0.74, 6.9, 8.0, 8.7], "RPBE": [-0.19, 0.75, 6.7, 7.8, 8.6], "bonds_at_the_saddle": "C–H 1.41 Å", "log10_prefactor": 14.4}, {"step": "CHCHC* → CCHC* + H*", "times": "1/4", "rev-vdW-DF2": [0.36, 0.97, 4.5, 6.1, 7.2], "r²SCAN+rVV10": [0.32, 0.97, 4.5, 6.1, 7.2], "optB88-vdW": [0.46, 1.09, 3.3, 5.1, 6.4], "RPBE": [0.5, 1.13, 2.9, 4.8, 6.1], "bonds_at_the_saddle": "C–H 1.56 Å", "log10_prefactor": 14.7}, {"step": "CHC* + C* → CCHC*", "times": "1/4", "rev-vdW-DF2": [0.89, 1.95, -7.6, -3.9, -1.4], "r²SCAN+rVV10": [1.07, 2.07, -8.8, -5.0, -2.3], "optB88-vdW": [0.8, 2.01, -8.2, -4.4, -1.8], "RPBE": [0.83, 1.99, -8.0, -4.3, -1.7], "bonds_at_the_saddle": "C–C 1.80 Å", "log10_prefactor": 13.2}, {"step": "CCHC* + C* → CCHCC*", "times": "1/2", "rev-vdW-DF2": [0.58, 1.49, -2.5, 0.2, 2.2], "r²SCAN+rVV10": [0.74, 1.67, -4.4, -1.3, 0.8], "optB88-vdW": [0.57, 1.51, -2.7, 0.1, 2.0], "RPBE": [0.64, 1.52, -2.8, 0.0, 2.0], "bonds_at_the_saddle": "C–C 1.96 Å", "log10_prefactor": 13.3}, {"step": "CCHCC* + H* → CCHCHC*", "times": "1/2", "rev-vdW-DF2": [-0.57, 0.58, 6.7, 7.8, 8.6], "r²SCAN+rVV10": [-0.58, 0.64, 6.1, 7.3, 8.2], "optB88-vdW": [-0.7, 0.6, 6.5, 7.7, 8.5], "RPBE": [-0.71, 0.6, 6.6, 7.7, 8.5], "bonds_at_the_saddle": "C–H 1.64 Å", "log10_prefactor": 13.0}, {"step": "2 H* → H2*, with no saddle by assumption", "times": "21/4", "note": "Many starts of H2* fell apart as they relaxed on the learned potential PET-MAD, so the simulation lets it split and rejoin with no saddle, beside any path that has one. DFT didn't test that.", "reaction_energy_eV": {"rev-vdW-DF2": 0.54, "r²SCAN+rVV10": 0.6, "optB88-vdW": 0.52, "RPBE": 0.48}}, {"step": "H2* → H2(g)", "times": "21/4", "rev-vdW-DF2": [0.59, 0.59, 8.3, 9.3, 10.0], "r²SCAN+rVV10": [0.75, 0.75, 6.5, 7.8, 8.7], "optB88-vdW": [0.52, 0.52, 9.0, 9.8, 10.4], "RPBE": [0.38, 0.38, 10.5, 11.1, 11.5], "log10_prefactor": 14.4}, {"step": "Rh* → Rh(s)", "reaction_energy_eV": {"rev-vdW-DF2": -0.4, "r²SCAN+rVV10": -0.39, "optB88-vdW": -0.38, "RPBE": -0.34}}]}, {"dose": "O2", "sum": "13/4 CCHCHC* + 69/4 O2(g) → 13 CO2(g) + 13/4 H2O(g) + 21/4 O*", "steps": [{"step": "O2(g) → O2*", "times": "69/4", "rev-vdW-DF2": [-2.22, 0.0, 5.2, 5.1, 5.1], "r²SCAN+rVV10": [-2.15, 0.0, 5.2, 5.1, 5.1], "optB88-vdW": [-2.24, 0.0, 5.2, 5.1, 5.1], "RPBE": [-1.64, 0.0, 5.2, 5.1, 5.1]}, {"step": "O2* → 2 O*", "times": "69/4", "rev-vdW-DF2": [-2.45, 0.23, 10.8, 11.2, 11.5], "r²SCAN+rVV10": [-2.6, 0.33, 9.7, 10.3, 10.7], "optB88-vdW": [-2.46, 0.2, 11.1, 11.4, 11.7], "RPBE": [-2.34, 0.22, 10.9, 11.3, 11.6], "bonds_at_the_saddle": "O–O 1.72 Å", "log10_prefactor": 13.2}, {"step": "CCHCHC* + O* → CCHCHCO*", "times": "13/4", "rev-vdW-DF2": [0.19, 1.17, 0.2, 2.3, 3.9], "r²SCAN+rVV10": [0.28, 1.21, -0.2, 2.1, 3.6], "optB88-vdW": [0.14, 1.19, 0.0, 2.2, 3.8], "RPBE": [0.21, 1.35, -1.7, 0.8, 2.6], "bonds_at_the_saddle": "C–O 1.86 Å", "log10_prefactor": 12.7}, {"step": "CCHCHCO* → CHCHC* + CO*", "times": "13/4", "rev-vdW-DF2": [-1.01, 0.23, 11.3, 11.8, 12.1], "r²SCAN+rVV10": [-1.1, 0.21, 11.5, 11.9, 12.2], "optB88-vdW": [-1.05, 0.22, 11.4, 11.8, 12.2], "RPBE": [-1.38, 0.0, 13.0, 13.1, 13.1], "bonds_at_the_saddle": "C–C 1.77 Å", "log10_prefactor": 13.8}, {"step": "CHCHC* + O* → CHCHCO*", "times": "13/4", "rev-vdW-DF2": [0.47, 1.35, -1.5, 0.9, 2.7], "r²SCAN+rVV10": [0.49, 1.38, -1.9, 0.7, 2.5], "optB88-vdW": [0.41, 1.37, -1.8, 0.7, 2.5], "RPBE": [0.44, 1.55, -3.6, -0.8, 1.2], "bonds_at_the_saddle": "C–O 1.95 Å", "log10_prefactor": 12.8}, {"step": "CHCHCO* → C2H2* + CO*", "times": "13/4", "rev-vdW-DF2": [-1.02, 0.44, 9.1, 9.8, 10.4], "r²SCAN+rVV10": [-1.07, 0.43, 9.2, 9.9, 10.5], "optB88-vdW": [-0.97, 0.51, 8.3, 9.2, 9.9], "RPBE": [-1.09, 0.49, 8.6, 9.4, 10.0], "bonds_at_the_saddle": "C–C 1.77 Å", "log10_prefactor": 13.7}, {"step": "C2H2* → CHC* + H*", "times": "13/4", "rev-vdW-DF2": [-0.43, 0.21, 12.4, 12.6, 12.7], "r²SCAN+rVV10": [-0.5, 0.18, 12.7, 12.8, 12.9], "optB88-vdW": [-0.37, 0.28, 11.5, 11.9, 12.1], "RPBE": [-0.44, 0.2, 12.4, 12.6, 12.7], "bonds_at_the_saddle": "C–H 1.55 Å", "log10_prefactor": 14.4}, {"step": "CHC* → C2* + H*", "times": "13/4", "rev-vdW-DF2": [0.39, 1.05, 3.4, 5.1, 6.4], "r²SCAN+rVV10": [0.32, 1.05, 3.4, 5.2, 6.4], "optB88-vdW": [0.44, 1.11, 2.7, 4.6, 5.9], "RPBE": [0.48, 1.13, 2.5, 4.5, 5.8], "bonds_at_the_saddle": "C–H 1.56 Å", "log10_prefactor": 14.4}, {"step": "C2* + O* → CCO*", "times": "13/4", "rev-vdW-DF2": [-0.06, 1.77, -6.2, -2.9, -0.6], "r²SCAN+rVV10": [0.02, 1.87, -7.2, -3.8, -1.3], "optB88-vdW": [-0.08, 1.73, -5.8, -2.6, -0.3], "RPBE": [-0.25, 1.9, -7.6, -4.1, -1.6], "bonds_at_the_saddle": "C–O 2.06 Å", "log10_prefactor": 12.7}, {"step": "CCO* → CO* + C*", "times": "13/4", "rev-vdW-DF2": [-0.96, 0.45, 8.7, 9.5, 10.1], "r²SCAN+rVV10": [-1.08, 0.47, 8.5, 9.4, 10.0], "optB88-vdW": [-0.93, 0.45, 8.7, 9.5, 10.1], "RPBE": [-1.0, 0.44, 8.8, 9.6, 10.2], "bonds_at_the_saddle": "C–C 1.90 Å", "log10_prefactor": 13.5}, {"step": "C* + O* → CO*", "times": "13/4", "rev-vdW-DF2": [-0.45, 1.25, -0.7, 1.6, 3.3], "r²SCAN+rVV10": [-0.34, 1.33, -1.5, 1.0, 2.7], "optB88-vdW": [-0.59, 1.19, 0.0, 2.2, 3.7], "RPBE": [-0.75, 1.32, -1.4, 1.0, 2.8], "bonds_at_the_saddle": "C–O 2.04 Å", "log10_prefactor": 12.7}, {"step": "CO* + O* → CO2*", "times": "13", "rev-vdW-DF2": [0.62, 1.23, -1.0, 1.3, 2.9], "r²SCAN+rVV10": [0.47, 1.14, -0.1, 2.0, 3.5], "optB88-vdW": [0.7, 1.29, -1.7, 0.7, 2.4], "RPBE": [1.05, 1.63, -5.2, -2.2, -0.1], "bonds_at_the_saddle": "C–O 1.89 Å", "log10_prefactor": 12.1}, {"step": "CO2* → CO2(g)", "times": "13", "rev-vdW-DF2": [0.69, 0.69, 9.2, 10.5, 11.4], "r²SCAN+rVV10": [1.05, 1.05, 5.5, 7.4, 8.7], "optB88-vdW": [0.61, 0.61, 10.0, 11.2, 11.9], "RPBE": [-0.37, 0.0, 13.0, 13.1, 13.1], "log10_prefactor": 16.6}, {"step": "H* + O* → OH*", "times": "13/2", "rev-vdW-DF2": [-0.11, 0.82, 5.0, 6.4, 7.4], "r²SCAN+rVV10": [-0.13, 0.86, 4.5, 6.1, 7.1], "optB88-vdW": [-0.13, 0.88, 4.3, 5.9, 7.0], "RPBE": [-0.14, 0.95, 3.6, 5.3, 6.5], "bonds_at_the_saddle": "O–H 1.46 Å", "log10_prefactor": 13.6}, {"step": "2 OH* → H2O* + O*", "times": "13/4", "rev-vdW-DF2": [0.6, 0.68, 6.3, 7.4, 8.1], "r²SCAN+rVV10": [0.72, 0.75, 5.6, 6.7, 7.6], "optB88-vdW": [0.62, 0.68, 6.3, 7.3, 8.1], "RPBE": [0.54, 0.8, 5.0, 6.3, 7.2], "bonds_at_the_saddle": "O–H 1.30 Å, H–O 1.16 Å", "log10_prefactor": 13.3}, {"step": "H2O* → H2O(g)", "times": "13/4", "rev-vdW-DF2": [0.65, 0.65, 8.3, 9.4, 10.0], "r²SCAN+rVV10": [0.8, 0.8, 6.8, 8.1, 8.9], "optB88-vdW": [0.65, 0.65, 8.3, 9.3, 10.0], "RPBE": [0.23, 0.23, 12.8, 13.0, 13.1], "log10_prefactor": 15.1}]}, {"dose": "H2", "sum": "21/4 H2(g) + 21/4 O* → 21/4 H2O(g)", "steps": [{"step": "H2(g) → H2*", "times": "21/4", "rev-vdW-DF2": [-0.59, 0.0, 5.8, 5.7, 5.7], "r²SCAN+rVV10": [-0.75, 0.0, 5.8, 5.7, 5.7], "optB88-vdW": [-0.52, 0.0, 5.8, 5.7, 5.7], "RPBE": [-0.38, 0.0, 5.8, 5.7, 5.7]}, {"step": "H2* → 2 H*, with no saddle by assumption", "times": "21/4", "note": "Many starts of H2* fell apart as they relaxed on the learned potential PET-MAD, so the simulation lets it split and rejoin with no saddle, beside any path that has one. DFT didn't test that.", "reaction_energy_eV": {"rev-vdW-DF2": -0.54, "r²SCAN+rVV10": -0.6, "optB88-vdW": -0.52, "RPBE": -0.48}}, {"step": "H* + O* → OH*", "times": "21/2", "values": "as above"}, {"step": "2 OH* → H2O* + O*", "times": "21/4", "values": "as above"}, {"step": "H2O* → H2O(g)", "times": "21/4", "values": "as above"}]}]}, "competing_reactions": {"fastest_steps_of_each_reactant_and_ligand": {"Rh(cod)(Cp)*": [{"step": "Rh(cod)(Cp)* → Rh(cod)* + (Cp)*", "values": "as above"}, {"step": "Rh(cod)(Cp)* → Rh(cyclo[CCH2CH2CHCHCH2CH2CH])(Cp)* + H*", "rev-vdW-DF2": [-1.56, 0.34, 10.4, 10.9, 11.2], "r²SCAN+rVV10": [-1.69, 0.33, 10.5, 11.0, 11.3], "optB88-vdW": [-1.51, 0.42, 9.5, 10.2, 10.6], "RPBE": [-1.81, 0.36, 10.1, 10.7, 11.0], "bonds_at_the_saddle": "C–H 1.56 Å", "log10_prefactor": 13.9}, {"step": "Rh(cod)(Cp)* → Rh(cyclo[CCHCHCHCH])(cod)* + H*", "rev-vdW-DF2": [-1.13, 0.47, 9.7, 10.4, 10.8], "r²SCAN+rVV10": [-1.21, 0.38, 10.7, 11.1, 11.5], "optB88-vdW": [-1.06, 0.62, 8.1, 9.1, 9.7], "RPBE": [-1.47, 0.48, 9.6, 10.3, 10.8], "bonds_at_the_saddle": "C–H 1.57 Å", "log10_prefactor": 14.5}, {"step": "Rh(cod)(Cp)* → Rh(cod)Cp(g)", "rev-vdW-DF2": [3.16, 3.16, -15.5, -9.5, -5.3], "r²SCAN+rVV10": [3.76, 3.76, -21.9, -14.8, -9.8], "optB88-vdW": [3.07, 3.07, -14.5, -8.6, -4.6], "RPBE": [-0.18, 0.0, 13.0, 13.1, 13.1], "log10_prefactor": 18.3}], "O2*": [{"step": "O2* → 2 O*", "values": "as above"}, {"step": "O2* → O2(g)", "rev-vdW-DF2": [2.22, 2.22, -6.6, -2.6, 0.2], "r²SCAN+rVV10": [2.15, 2.15, -5.9, -2.0, 0.7], "optB88-vdW": [2.24, 2.24, -6.9, -2.8, 0.0], "RPBE": [1.64, 1.64, -0.4, 2.5, 4.5], "log10_prefactor": 16.9}], "H2*": [{"step": "H2* → 2 H*", "rev-vdW-DF2": [-0.54, 0.01, 13.0, 13.1, 13.1], "r²SCAN+rVV10": [-0.6, 0.0, 13.0, 13.1, 13.1], "optB88-vdW": [-0.52, 0.03, 13.0, 13.1, 13.1], "RPBE": [-0.48, 0.02, 13.0, 13.1, 13.1], "bonds_at_the_saddle": "H–H 1.06 Å", "log10_prefactor": 13.2}, {"step": "H2* → H2(g)", "values": "as above"}], "cod*": [{"step": "cod* → cyclo[CH2CH2CHCHCH2CHCHCH]* + H*", "rev-vdW-DF2": [-0.4, 0.34, 10.2, 10.6, 10.9], "r²SCAN+rVV10": [-0.5, 0.29, 10.7, 11.0, 11.2], "optB88-vdW": [-0.35, 0.43, 9.2, 9.8, 10.2], "RPBE": [-0.14, 0.59, 7.5, 8.4, 9.0], "bonds_at_the_saddle": "C–H 1.37 Å", "log10_prefactor": 13.6}, {"step": "cod* → cyclo[CCH2CH2CHCHCH2CH2CH]* + H*", "rev-vdW-DF2": [-0.22, 0.4, 9.7, 10.2, 10.6], "r²SCAN+rVV10": [-0.31, 0.39, 9.8, 10.3, 10.6], "optB88-vdW": [-0.05, 0.56, 8.0, 8.8, 9.4], "RPBE": [0.02, 0.67, 6.9, 7.8, 8.5], "bonds_at_the_saddle": "C–H 1.57 Å", "log10_prefactor": 13.8}, {"step": "cod* + O* → cyclo[CCH2CH2CHCHCH2CH2CH]* + OH*", "rev-vdW-DF2": [-0.33, 1.13, 2.6, 4.4, 5.7], "r²SCAN+rVV10": [-0.44, 1.17, 2.2, 4.1, 5.4], "optB88-vdW": [-0.19, 1.2, 1.9, 3.8, 5.2], "RPBE": [-0.12, 1.48, -1.0, 1.4, 3.1], "bonds_at_the_saddle": "C–H 1.44 Å, H–O 1.25 Å", "log10_prefactor": 14.4}, {"step": "cod* → cod(g)", "rev-vdW-DF2": [2.73, 2.73, -10.5, -5.5, -2.0], "r²SCAN+rVV10": [3.17, 3.17, -15.2, -9.4, -5.3], "optB88-vdW": [2.69, 2.69, -10.1, -5.2, -1.7], "RPBE": [0.95, 0.95, 8.3, 10.1, 11.2], "log10_prefactor": 18.5}], "(Cp)*": [{"step": "(Cp)* → cyclo[CCHCHCHCH]* + H*", "values": "as above"}, {"step": "(Cp)* + O* → cyclo[CCHCHCHCH]* + OH*", "rev-vdW-DF2": [0.01, 1.24, 1.2, 3.2, 4.7], "r²SCAN+rVV10": [-0.21, 1.21, 1.5, 3.5, 4.9], "optB88-vdW": [0.12, 1.33, 0.2, 2.4, 4.0], "RPBE": [0.39, 1.58, -2.4, 0.2, 2.1], "bonds_at_the_saddle": "C–H 1.45 Å, H–O 1.18 Å", "log10_prefactor": 14.1}]}, "the_precursor_alone": {"about": "One dose and purge of the precursor on the clean face at 400 °C, in rev-vdW-DF2's simulation.", "gases_given_off_less_taken_up_per_nm2": {"H2(g)": 8.6, "Rh(cod)Cp(g)": -1.4, "C2H2(g)": 0.22}, "left_on_each_nm2": {"CCHCC*": 2.0, "CCHC*": 1.5, "CCHCHC*": 0.96, "C2*": 0.26, "CHCCCHCHC*": 0.079}, "one_of_its_routes": "Rh(cod)Cp(g) → Rh(s) + 2 CCHCHC* + 5/3 CCHC* + 17/3 H2(g)", "steps": [{"step": "Rh(cod)Cp(g) → Rh(cod)(Cp)*", "values": "as above"}, {"step": "Rh(cod)(Cp)* → Rh(cod)* + (Cp)*", "values": "as above"}, {"step": "Rh(cod)* → Rh(cyclo[CH2CH2CHCHCH2CHCHCH])* + H*", "values": "as above"}, {"step": "Rh(cyclo[CH2CH2CHCHCH2CHCHCH])* → Rh* + cyclo[CH2CH2CHCHCH2CHCHCH]*", "values": "as above"}, {"step": "cyclo[CH2CH2CHCHCH2CHCHCH]* → cyclo[CCH2CH2CHCHCH2CHCH]* + H*", "values": "as above"}, {"step": "cyclo[CCH2CH2CHCHCH2CHCH]* → cyclo[CCCH2CH2CHCHCH2CH]* + H*", "values": "as above"}, {"step": "cyclo[CCCH2CH2CHCHCH2CH]* → cyclo[CCCH2CH2CCHCH2CH]* + H*", "values": "as above"}, {"step": "cyclo[CCCH2CH2CCHCH2CH]* → cyclo[CCCH2CH2CCCH2CH]* + H*", "values": "as above"}, {"step": "cyclo[CCCH2CH2CCCH2CH]* → cyclo[CCCH2CHCCCHCH2]* + H*", "values": "as above"}, {"step": "cyclo[CCCH2CHCCCHCH2]* → CCHCH2CCCH2CHC*", "values": "as above"}, {"step": "CCHCH2CCCH2CHC* → CCHCH2CCCHCHC* + H*", "values": "as above"}, {"step": "CCHCH2CCCHCHC* → CCH2CHC* + CCHCHC*", "values": "as above"}, {"step": "(Cp)* → cyclo[CCHCHCHCH]* + H*", "values": "as above"}, {"step": "cyclo[CCHCHCHCH]* → cyclo[CCCHCHCH]* + H*", "values": "as above"}, {"step": "cyclo[CCCHCHCH]* → CCHCHCHC*", "values": "as above"}, {"step": "CCHCHCHC* → CHCHC* + CHC*", "values": "as above"}, {"step": "CCH2CHC* → CCHCHC* + H*", "values": "as above"}, {"step": "CHCHC* → CCHC* + H*", "values": "as above"}, {"step": "CHC* → C2* + H*", "times": "1/3", "values": "as above"}, {"step": "C2* → 2 C*", "times": "1/3", "rev-vdW-DF2": [-0.57, 1.45, -1.9, 0.8, 2.6], "r²SCAN+rVV10": [-0.72, 1.53, -2.7, 0.1, 2.0], "optB88-vdW": [-0.42, 1.48, -2.2, 0.5, 2.3], "RPBE": [-0.5, 1.4, -1.4, 1.2, 2.9], "bonds_at_the_saddle": "C–C 1.93 Å", "log10_prefactor": 13.5}, {"step": "CHC* + C* → CCHC*", "times": "2/3", "values": "as above"}, {"step": "2 H* → H2*, with no saddle by assumption", "times": "17/3", "values": "as above"}, {"step": "H2* → H2(g)", "times": "17/3", "values": "as above"}, {"step": "Rh* → Rh(s)", "values": "as above"}]}, "by_thermodynamics": {"about": "Each reactant's most favourable overall reaction by itself or with the film, whatever its rate, among the calculated solids and this network's gases, by rev-vdW-DF2's free energy at 300 °C.", "Rh(cod)Cp": {"reaction": "Rh(cod)Cp(g) → Rh(s) + 35/4 C(s) + 17/4 CH4(g)", "electronic energy, and free energy at 200, 300 and 400 °C with each gas at 1 bar, in eV": {"rev-vdW-DF2": [-5.31, -7.59, -8.02, -8.43], "r²SCAN+rVV10": [-5.47, -7.75, -8.17, -8.58], "optB88-vdW": [-5.5, -7.78, -8.2, -8.61], "RPBE": [-4.63, -6.91, -7.34, -7.74]}, "agreement": "The functionals agree on the sign at 300 °C, where they differ by up to 0.86 eV, or 11% of its mean size."}, "O2": {"reaction": "Rh(s) + O2(g) → RhO2(s)", "electronic energy, and free energy at 200, 300 and 400 °C with each gas at 1 bar, in eV": {"rev-vdW-DF2": [-2.83, -1.84, -1.65, -1.45], "r²SCAN+rVV10": [-3.03, -2.04, -1.85, -1.66], "optB88-vdW": [-3.05, -2.07, -1.87, -1.68], "RPBE": [-1.83, -0.85, -0.65, -0.46]}, "agreement": "The functionals agree on the sign at 300 °C, where they differ by up to 1.22 eV, or 81% of its mean size."}, "H2": "none"}, "decomposition_in_the_gas": {"method": "Single points in Gaussian bases in our DFT code, on PBE0-D3(BJ) structures, for the single steps that a search with the learned potential OrbMol-v2 found likeliest. Saddles have transition-state theory's rates, and bonds that break without one a ceiling, from rejoining at every collision. The rates are for 10 Pa of the vapour in 100 Pa of N2, and are forward ones alone, so less is lost where the products rejoin. Surfaces, chains and routes of several steps aren't counted, and can be far faster. Against 5 measured rates of silanes' and aluminium alkyls' eliminations at high pressure, the rates were off by a mean factor of 18.1 in ωB97M-V, 19.8 in PBE0-D3(BJ) and 86.0 in r²SCAN-D4. As free-energy barriers, in ωB97M-V, 8 differences between them of over 0.2 eV (0.68 on average) were 29% off, and 100% had the right sign. So ωB97M-V missed our pass mark (tenfold, with differences under 50% off and 85% right in sign). No transition metal's rate was checked, nor the slowing at low pressure. These rates aren't in the simulation.", "Rh(cod)Cp": {"fastest_at_400_°C": "Rh(cod)Cp → RhCp + cod", "doubts": ["A cyclic diene can pass its hydrogens to the metal and on to another ligand, or lose them as H2, in several steps, which the total lacks.", "Some of these results are doubtful; see the notes after them."], "log10 of a ceiling on the calculated channels' forward rate per second at 200, 300 and 400 °C": {"ωB97M-V": [-16.3, -9.9, -5.5], "PBE0-D3(BJ)": [-18.6, -11.9, -7.1], "r²SCAN-D4": [-21.1, -14.0, -8.9], "ωB97M(2)": [-23.5, -15.9, -10.6], "CCSD(T)": [-22.4, -15.0, -9.7]}, "notes_on_the_results": {"doubts": ["The fastest channel, Rh(cod)Cp → RhCp + cod, needs a change of spin, so its real rate may be lower by many powers of ten.", "ωB97M-V's energy of Rh(cod)Cp → RhCp + cod is 55 kJ/mol below CCSD(T)'s 396 (both electronic), so the main value is unsure."]}}, "O2": {"fastest_at_400_°C": "O2 → 2 O", "log10 of a ceiling on the calculated channels' forward rate per second at 200, 300 and 400 °C": {"ωB97M-V": [-48.3, -38.7, -32.0], "PBE0-D3(BJ)": [-49.1, -39.4, -32.5], "r²SCAN-D4": [-51.4, -41.2, -34.1], "ωB97M(2)": [-47.9, -38.4, -31.7], "CCSD(T)": [-45.8, -36.6, -30.2]}}, "H2": {"fastest_at_400_°C": "H2 → 2 H", "log10 of a ceiling on the calculated channels' forward rate per second at 200, 300 and 400 °C": {"ωB97M-V": [-39.8, -31.6, -25.8], "PBE0-D3(BJ)": [-38.0, -30.1, -24.5], "r²SCAN-D4": [-39.4, -31.3, -25.6], "ωB97M(2)": [-39.8, -31.6, -25.8], "CCSD(T)": [-40.2, -31.9, -26.1]}}}}, "simulated_growth": {"about": "Simulated every 25 °C. Growth is the metal's atoms a nm² in the last cycle, and counts from 0.15. It's unlimited, as in chemical vapour deposition, if it's over 30 or if a dose of the precursor by itself still deposits over a quarter as much after 200 to 1,900 s of it, on the shared steps, which lack any traps or routes that this cycle's add. That deposit may then still be changing, by tenfold or more. What one reactant deposits otherwise is named at about that share, and etching is a net loss of the metal. Such rates assume an endless supply of gas. Self-limited growth needn't be saturated, since the cycle may clear the residues that stop a reactant by itself. A window is where growth is self-limited, the metal's share of the deposit is within 9 at.% of the film's, the precursor doesn't go on depositing with its residues, and no foreign solid is named. One is named only if it's favoured at the end of every dose (in unlimited growth, of the precursor's), among the elements and the incomplete set of compounds, nearly all binary, that were calculated. The face also has to hold over one atom a nm² of each of its foreign elements, even if only in whole ligands, so a solid may be favoured within a window too. Of several, the one that gains most for each of its atoms is named, though another may be more stable. Where the cycles swing, and no solid passes that test in all of them, one that passes it in over half of them is named. All four functionals put every checked deposition from a halide, a carbonyl or RuO4 too far uphill, by about half of its enthalpy's mean size, so a lack of growth, or etching, may be false even where they agree.", "doubt": "In the model all sites are alike, and each fragment and top has the best place that was found, so on this face every site can act as the step's edge, and the terraces have no paths of their own. As the precursor lands, a ligand already lets go of much of its hold on the metal, so its binding includes that, and its first barriers aren't those of the whole molecule. Whether a search finds such a form is partly chance, and can make similar precursors' binding differ by over 2 eV. The precursor's carbon has no sink in the model's main runs, so any that stays shuts the face, and limits the growth by assumption. A lack of deposition by the precursor alone, or a window's upper end, is therefore no sign that it's stable. In the other limit, if its carbon can also become graphite with no barrier, which may be too easy, the precursor alone first goes on depositing at 300 °C in rev-vdW-DF2. Only bare C atoms and chains become graphite, so any other fragments can jam the face, and delay that by over 100 K. RhO2 leaves as fast as its vapour pressure in the model allows at 350 to 425 °C in RPBE. That rate is an upper bound, and the pressure can be several powers of ten off, so any etching, onset or end of growth there is unsure. At 200 °C in r²SCAN+rVV10; 50 °C in RPBE the cycles don't settle, but swing, and their mean is given. Such swings need the model's uniform layer, and may not be real. Up to 400 °C the film is etched as RhO2 in only some functionals (375 to 400 °C in RPBE), so that may be their error. At 375 °C that gas's vapour pressure is about 1e-17 Pa in rev-vdW-DF2, 1e-23 Pa in r²SCAN+rVV10, 1e-18 Pa in optB88-vdW and 1e-5 Pa in RPBE. Near or below the simulated amounts of O*, DFT's layers rebuild the face or react, so their saturation is unsure, and a real face may go on reacting.", "rev-vdW-DF2": {"outcomes": {"50 to 75 °C": "no growth of Rh, with solid C favoured", "100 to 150 °C": "no growth of Rh", "175 to 650 °C": "self-limited growth"}, "°C": [100, 150, 200, 250, 300, 350, 400], "Rh in a cycle": [0, 0, 1.6, 1.6, 1.6, 1.5, 1.4], "Rh from the precursor alone, with no sink for its carbon": [0, 0, 0, 0, 0, 0, 0], "Rh from the precursor alone, if its residues can form solids, and its carbon graphite, with no barrier": [0, 0, 0, 0, 1.9, 2.0, 3.9], "where_the_layer_swings_from_cycle_to_cycle_so_that_the_last_ones'_mean_is_given": "175 °C", "C left in broken ligands by its first dose": [21, 21, 21, 21, 20, 18, 17], "at_150_°C_where_the_cycles_give_no_growth": {"left_on_each_nm2": {"CCHCH2CCCHCHC*": 2.8, "H*": 0.055}, "most_limiting_step": "CCHCH2CCCHCHC* → CCH2CHC* + CCHCHC*, in the dose and purge of H2. Its barrier on the bare face is 1.60 eV. Made ten times faster both ways, it raises the growth a few cycles later from 0.00082 to 0.014, the most of 35 tried that pile up no residue. Over the last 20 of 200 more cycles the mean growth is 0.024 with that haste, and 0.00075 without."}}, "r²SCAN+rVV10": {"outcomes": {"50 °C": "no growth of Rh", "75 to 100 °C": "no growth of Rh, with solid C favoured", "125 to 150 °C": "no growth of Rh", "175 to 650 °C": "self-limited growth"}, "°C": [100, 150, 200, 250, 300, 350, 400], "Rh in a cycle": [0, 0.0076, 1.1, 1.6, 1.6, 1.6, 1.5], "Rh from the precursor alone, with no sink for its carbon": [0, 0, 0, 0, 0, 0, 0], "Rh from the precursor alone, if its residues can form solids, and its carbon graphite, with no barrier": [0, 0, 0, 0, 0, 0.9, 2.2], "where_the_layer_swings_from_cycle_to_cycle_so_that_the_last_ones'_mean_is_given": "200 °C", "C left in broken ligands by its first dose": [21, 21, 21, 21, 20, 19, 18], "at_150_°C_where_the_cycles_give_no_growth": {"left_on_each_nm2": {"H*": 4.5, "CCHCH2CCCHCHC*": 2.6, "CCHCHCHC*": 0.22}, "most_limiting_step": "CCHCH2CCCHCHC* → CCH2CHC* + CCHCHC*, in the dose and purge of H2. Its barrier on the bare face is 1.55 eV. Made ten times faster both ways, it raises the growth a few cycles later from 0.0073 to 0.11, the most of 47 tried that pile up no residue. Over the last 20 of 200 more cycles the mean growth is 0.14 with that haste, and 0.0056 without."}}, "optB88-vdW": {"outcomes": {"50 °C": "no growth of Rh, with solid C favoured", "75 to 175 °C": "no growth of Rh", "200 to 650 °C": "self-limited growth"}, "°C": [100, 150, 200, 250, 300, 350, 400], "Rh in a cycle": [0, 0, 1.3, 1.6, 1.6, 1.6, 1.5], "Rh from the precursor alone, with no sink for its carbon": [0, 0, 0, 0, 0, 0, 0], "Rh from the precursor alone, if its residues can form solids, and its carbon graphite, with no barrier": [0, 0, 0, 0, 0], "still_changing_in_the_last_cycle": "150 °C", "C left in broken ligands by its first dose": [21, 21, 21, 21, 20, 19, 18], "at_175_°C_where_the_cycles_give_no_growth": {"left_on_each_nm2": {"CCHCH2CCCHCHC*": 2.8}, "most_limiting_step": "CCHCH2CCCHCHC* → CCH2CHC* + CCHCHC*, in the dose and purge of H2. Its barrier on the bare face is 1.69 eV. Made ten times faster both ways, it raises the growth a few cycles later from 0.00043 to 0.0017, the most of 61 tried that pile up no residue. Over the last 20 of 200 more cycles the mean growth is 0.0027 with that haste, and 0.00037 without."}}, "RPBE": {"outcomes": {"50 to 350 °C": "no growth of Rh", "375 to 650 °C": "etching"}, "°C": [100, 150, 200, 250, 300, 350, 400], "Rh in a cycle": [0, 0, 0, 0, 0, -0.063, -1.9], "Rh from the precursor alone, with no sink for its carbon": [0, 0, 0, 0, 0, 0, 0], "Rh from the precursor alone, if its residues can form solids, and its carbon graphite, with no barrier": [0, 0, 0, 0, 0, 0, 0], "where_the_layer_swings_from_cycle_to_cycle_so_that_the_last_ones'_mean_is_given": "50 °C", "C left in broken ligands by its first dose": [0.021, 0.032, 0.044, 0.062, 0.084, 0.11], "at_350_°C_where_the_cycles_give_no_growth": {"left_on_each_nm2": {}}}, "rev-vdW-DF2, if every adsorbate crowds every other": {"50 °C": "no growth of Rh", "75 to 175 °C": "no growth of Rh, with solid C favoured", "200 to 225 °C": "self-limited growth", "250 °C": "self-limited growth, with solid C favoured", "275 to 650 °C": "self-limited growth"}}, "one_simulated_cycle": {"about": "Cycle 3 of rev-vdW-DF2's simulation at 300 °C, on each nm². Only the largest amounts are given.", "doses": [{"dose": "Rh(cod)Cp", "gases_given_off_less_taken_up": {"H2(g)": 8.0, "Rh(cod)Cp(g)": -1.6}, "left_after_its_purge": {"CCHCHC*": 2.5, "CCHCH2CCCHCHC*": 0.69, "CHCCCHCHC*": 0.53, "CCHCC*": 0.19, "CCHC*": 0.14}}, {"dose": "O2", "gases_given_off_less_taken_up": {"O2(g)": -32, "CO2(g)": 20, "H2O(g)": 5.2, "CO(g)": 0.041}, "left_after_its_purge": {"O*": 18, "RhO2*": 0.93}}, {"dose": "H2", "gases_given_off_less_taken_up": {"H2(g)": -20, "H2O(g)": 20}, "left_after_its_purge": {}}]}, "simulated_window_up_to_400_°C": {"rev-vdW-DF2": "175 to 400 °C", "r²SCAN+rVV10": "175 to 400 °C", "optB88-vdW": "200 to 400 °C", "RPBE": "none", "agreement": "The functionals disagree on whether there is one.", "rev-vdW-DF2, if every adsorbate crowds every other": "200 to 225 and 275 to 400 °C", "rev-vdW-DF2, if the steps whose tops weren't found have no barrier": "175 to 400 °C", "what the precursor's own deposition leaves of each window if its carbon can also become graphite with no barrier": {"rev-vdW-DF2": "175 to 275 °C", "r²SCAN+rVV10": "175 to 325 °C", "optB88-vdW": "200 to 300 °C"}, "caveat": "Within rev-vdW-DF2's window, a long dose of the precursor by itself favours solid C. It might go on decomposing on that solid, which the model can't show, so a real window may end far lower.", "solids_within_a_cycle": "At 300 °C rev-vdW-DF2 favours solid C after Rh(cod)Cp, by 0.91 eV an atom; and RhO2 after O2, by 0.44 eV an atom. The model keeps such atoms on top, for another dose to remove, so a real film may be less pure, or that solid."}}